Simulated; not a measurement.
{"material": "amorphous Zr₅₆Nb₂₆Hf₁₈ oxide", "family": "optical oxide films and glasses", "design": {"base": "Zr", "second": "Hf", "second_percent": 18, "third": "Nb", "third_percent": 26, "fourth": null, "fourth_percent": 0}, "nominal_atomic_percent": {"Hf": 5.75, "Nb": 8.31, "O": 68.05, "Zr": 17.89}, "method": "One cell of this glass, which learned potentials quenched from the melt and DFT then relaxed. One cell's values scatter about the glass's. Springs kept the hot anions from pairing. So fast a quench leaves more disorder than a real glass has, and the composition may really crystallise or unmix. VASP then calculated the cells in r²SCAN+rVV10 at one k-point, without spin. A cell counts as relaxed if no force is over 0.15 eV/Å. A learned potential proposes how the ions follow a strain or a field, and directions in which it slides are pinned. That can leave one cell's modulus a fifth too high. The moduli are Voigt's averages, an upper bound. Neighbours are counted within 1.32 times the cation's usual distance to its three nearest anions, and their means are over the cations. The mean bond length averages each kind of bond's median. The formation energy is from the elements' crystals and molecules, whose runs had their own cutoff and k-meshes, with no correction. The electrons' responses are plain r²SCAN's. The spectrum is of independent electrons on a finer mesh, with the empty bands raised by HSE06's shift. Tauc's line is fitted where α is 30,000 to 200,000 per cm, and no gap is given where it ends well below the cells' lowest transitions. The index is at 633 nm, from ε∞ in a finite field, with that spectrum's dispersion.", "check_against_measurements": {"summary": "Against measurements on dense films and bulk glasses of oxides and oxynitrides, this method's mean error, and its root-mean-square error in a change, were: density 1% low and 5% (45 cases); Young's modulus 18% low and 21% (29 cases); index 1% high and 3% (34 cases); dielectric constant κ 3% low and 37% (76 cases); Tauc gap 13% low and 23% (31 cases, and 1 with no value). Over amorphous materials of all sorts, they were 1% high and 2% for 50 bond lengths, and 1% high and 13% for 53 coordination numbers. No formation energy or thermal conductivity was compared.", "properties": {"density": {"bar": "met", "least_change_taken_as_resolved": "12%"}, "Young's modulus": {"bar": "missed, with an error in a change of 21% (23% among films), against a bar of 11% and 64% for predicting no change", "least_change_taken_as_resolved": "26%"}, "refractive index": {"bar": "missed, with an error in a change of 4.1% among films, against a bar of 3.5% and 19% for predicting no change", "least_change_taken_as_resolved": "7%"}, "dielectric constant κ": {"bar": "missed, with an error in a change of 37% (45% among films), against a bar of 15% and 90% for predicting no change", "least_change_taken_as_resolved": "57%"}, "Tauc gap": {"bar": "missed, with an error in a change of 23%, against a bar of 9% and 39% for predicting no change", "least_change_taken_as_resolved": "26%"}, "mean bond length": {"bar": "missed, with an error in a change of 2.7% among films, against a bar of 2% and 22% for predicting no change", "least_change_taken_as_resolved": "4%"}, "mean coordination number": {"bar": "missed, with an error in a change of 13% (15% among films), against a bar of 10% and 69% for predicting no change", "least_change_taken_as_resolved": "17%"}}}, "known_limit": "In the comparison with measurements, five of nine films with much La or Zr had a calculated κ of 1.6 to 1.8 times the measured one, though two of LaLuO₃ had a third too little. So a rise in κ that comes from adding either may not be real.", "atoms_in_the_cell": {"Hf": 6, "Nb": 8, "O": 68, "Zr": 18}, "density_g_per_cm3": 6.153, "youngs_modulus_gpa": 132.122, "mean_coordination": 6.469, "mean_bond_length_angstrom": 2.108, "formation_energy_ev_per_atom": -3.445, "static_dielectric_constant": 24.185, "refractive_index": 2.229, "tauc_gap_ev": 4.308, "bulk_modulus_gpa": 117.948, "shear_modulus_gpa": 50.301, "electronic_dielectric_constant": 4.771, "hse06_gap_between_levels_at_gamma_ev": 4.18, "failures": [], "structure_from_the_learned_potential": {"cubic_cell_side_angstrom": 10.741, "positions_angstrom": {"Hf": [[3.256, 8.77, 8.462], [9.718, 2.03, 2.341], [2.996, 8.905, 4.45], [0.095, 7.997, 8.887], [5.632, 9.358, 10.279], [2.931, 7.668, 0.979]], "Nb": [[10.569, 7.471, 5.637], [5.708, 8.481, 6.382], [8.239, 7.154, 3.79], [0.029, 4.504, 9.852], [6.973, 4.454, 1.574], [7.744, 3.152, 4.918], [9.051, 10.659, 10.006], [8.527, 10.479, 4.433]], "O": [[8.34, 7.268, 5.656], [6.766, 4.729, 8.623], [0.851, 1.531, 3.09], [1.844, 8.614, 10.151], [4.051, 10.685, 3.43], [6.783, 6.09, 3.227], [4.35, 5.862, 5.373], [7.438, 9.994, 9.298], [1.64, 7.355, 5.12], [9.238, 0.125, 6.135], [6.924, 3.129, 0.301], [1.877, 7.279, 8.075], [8.059, 3.389, 2.78], [6.746, 0.505, 3.81], [3.571, 5.832, 0.612], [6.266, 1.772, 8.83], [3.828, 5.11, 8.009], [2.828, 1.797, 0.53], [3.824, 10.406, 9.857], [3.325, 2.561, 5.632], [9.54, 10.646, 2.757], [7.634, 2.255, 6.535], [10.25, 6.415, 7.169], [1.714, 4.55, 5.934], [1.164, 4.424, 0.799], [10.688, 8.85, 6.921], [8.828, 5.302, 1.197], [6.583, 5.925, 0.282], [4.518, 7.613, 9.739], [1.886, 9.417, 2.677], [3.248, 2.391, 3.005], [0.817, 0.097, 0.787], [5.348, 9.432, 8.04], [5.152, 8.667, 4.499], [1.057, 7.244, 1.764], [10.518, 6.36, 10.229], [8.569, 7.348, 8.934], [3.487, 7.387, 3.004], [9.032, 1.74, 4.245], [3.677, 8.246, 6.485], [5.928, 3.235, 4.549], [0.826, 1.674, 8.339], [2.154, 10.268, 7.863], [5.719, 0.347, 0.784], [8.762, 0.972, 0.713], [10.645, 10.179, 8.959], [2.672, 4.803, 3.159], [3.326, 1.899, 8.689], [0.864, 2.084, 5.877], [9.722, 8.873, 0.057], [4.441, 3.694, 10.419], [9.274, 4.449, 8.524], [1.412, 4.29, 8.713], [5.168, 4.271, 2.165], [6.265, 6.916, 7.135], [8.218, 4.718, 5.685], [4.448, 8.954, 1.288], [9.891, 8.823, 4.319], [5.377, 0.728, 6.298], [6.974, 8.601, 0.854], [1.826, 10.269, 5.275], [7.202, 9.597, 6.059], [9.999, 6.192, 4.057], [7.511, 8.897, 3.479], [9.282, 7.519, 2.093], [9.756, 3.092, 10.637], [10.734, 3.794, 3.096], [8.787, 1.29, 8.653]], "Zr": [[1.69, 3.173, 4.28], [1.806, 0.506, 9.662], [4.986, 5.481, 9.554], [7.078, 0.492, 7.389], [0.535, 0.211, 6.702], [10.654, 5.62, 2.156], [2.165, 2.914, 7.37], [7.97, 3.063, 9.288], [4.489, 5.782, 3.497], [3.109, 3.878, 1.301], [8.313, 7.165, 0.22], [4.76, 1.577, 4.69], [4.766, 1.703, 10.114], [5.852, 9.807, 2.566], [10.727, 9.122, 1.945], [2.379, 0.654, 2.212], [2.781, 6.068, 6.602], [8.13, 5.935, 7.447]]}}, "structure_relaxed_by_dft": {"cubic_cell_side_angstrom": 10.704, "positions_angstrom": {"Hf": [[3.327, 8.768, 8.368], [9.767, 2.03, 2.222], [3.073, 8.891, 4.4], [0.169, 8.024, 8.898], [5.638, 9.315, 10.231], [2.969, 7.675, 0.965]], "Nb": [[10.63, 7.429, 5.656], [5.808, 8.14, 6.271], [8.124, 7.218, 3.804], [10.7, 4.504, 9.964], [6.955, 4.459, 1.536], [7.695, 3.091, 4.799], [9.017, 10.672, 9.851], [8.48, 10.515, 4.47]], "O": [[7.42, 7.023, 5.613], [6.679, 4.479, 8.55], [0.891, 1.623, 3.023], [1.83, 8.661, 10.121], [4.056, 10.655, 3.455], [6.771, 6.103, 3.017], [4.617, 6.056, 5.435], [7.384, 9.968, 9.24], [1.712, 7.314, 5.029], [9.412, 0.104, 6.016], [6.844, 3.015, 0.365], [1.93, 7.231, 8.022], [8.078, 3.433, 2.738], [6.668, 0.614, 3.757], [3.536, 5.826, 0.533], [6.22, 1.791, 8.772], [3.712, 4.892, 7.937], [2.888, 1.819, 0.562], [3.923, 10.413, 9.739], [3.438, 2.776, 5.652], [9.668, 10.467, 2.876], [7.339, 1.78, 6.08], [10.008, 6.331, 6.975], [1.694, 4.661, 5.92], [1.149, 4.466, 0.921], [0.077, 8.778, 6.941], [8.866, 5.288, 1.133], [6.618, 5.828, 0.142], [4.419, 7.637, 9.784], [1.93, 9.38, 2.616], [3.308, 2.364, 3.072], [0.841, 0.174, 0.767], [5.392, 9.274, 7.944], [5.21, 8.625, 4.469], [1.086, 7.222, 1.772], [10.541, 6.401, 10.189], [8.536, 7.292, 8.875], [3.589, 7.338, 2.959], [9.027, 1.733, 4.107], [3.73, 8.2, 6.424], [5.894, 3.415, 4.417], [0.883, 1.725, 8.32], [2.206, 10.252, 7.83], [5.781, 0.362, 0.776], [8.755, 0.838, 0.735], [10.646, 10.193, 8.889], [2.777, 4.806, 3.205], [3.368, 1.938, 8.692], [1.009, 2.117, 5.866], [9.692, 8.854, 10.661], [4.447, 3.732, 10.358], [9.178, 4.48, 8.713], [1.338, 4.278, 8.806], [5.15, 4.288, 2.088], [5.99, 6.753, 7.695], [8.205, 4.446, 5.888], [4.392, 9.047, 1.27], [9.5, 8.616, 4.642], [4.947, 0.555, 6.253], [6.928, 8.496, 0.837], [1.829, 10.199, 5.202], [7.161, 9.53, 6.049], [9.736, 6.177, 4.169], [7.492, 8.962, 3.393], [9.279, 7.535, 2.11], [9.774, 3.006, 0.118], [10.703, 3.871, 3.199], [8.759, 1.347, 8.565]], "Zr": [[1.71, 3.232, 4.298], [1.873, 0.562, 9.609], [4.979, 5.515, 9.385], [6.573, 0.37, 7.336], [0.63, 0.249, 6.662], [10.588, 5.665, 2.255], [2.266, 3.023, 7.41], [7.927, 2.999, 9.353], [4.591, 5.746, 3.522], [3.123, 3.936, 1.273], [8.327, 7.147, 0.193], [4.751, 1.68, 4.647], [4.815, 1.754, 10.165], [5.838, 9.85, 2.535], [0.054, 9.126, 1.758], [2.417, 0.668, 2.226], [2.89, 6.088, 6.547], [7.916, 5.826, 7.5]]}}, "run_times": ["melt and quench on the learned potential PET-MAD-S 1.6 (with VASP's single points, to correct its pressure), 6 runs (100 to 104 atoms): 5,436 to 6,025 s each on 4 vCPUs (Intel Xeon).", "r²SCAN+rVV10 relaxation in VASP, 6 runs (100 to 104 atoms): 302 to 1,540 s each on 16 vCPUs (AMD EPYC, Intel Xeon).", "r²SCAN response to a field in VASP, 4 runs (100 to 104 atoms): 2,064 to 3,366 s each on 16 vCPUs (AMD EPYC).", "r²SCAN+rVV10 force constants in VASP, 4 runs (100 to 104 atoms): 432 to 932 s each on 16 vCPUs (AMD EPYC, Intel Xeon).", "r²SCAN+rVV10 elastic constants in VASP, 6 runs (100 to 104 atoms): 825 to 1,786 s each on 16 vCPUs (AMD EPYC, Intel Xeon).", "HSE06 levels in VASP, 4 runs (100 to 104 atoms): 222 to 403 s each on 16 vCPUs (AMD EPYC, Intel Xeon).", "r²SCAN optical spectrum in VASP, 4 runs (100 to 104 atoms): 733 to 972 s each on 16 vCPUs (AMD EPYC, Intel Xeon)."]}